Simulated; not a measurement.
{"formula": "ScAlO3", "space_group": "Pnma", "property": "point defect", "of": {"defect": "Cr on Sc's site"}, "method": {"name": "r²SCAN supercell at one k-point, searched from several starting structures in PBEsol, relaxed in VASP, given its energies by single points in our DFT code, corrected for its size, and set against HSE06's band edges", "program": "VASP 6.6.1 for the supercells' structures, with our DFT code for their energies, our DFT code for the band edges and the permittivity, and pydefect 0.10.1 for the correction", "known_error": "Twenty-nine levels of Ti to Cu, nearly all in tetrahedral semiconductors, were 0.2 eV from measured ones on average, but both in gaps of over 3.5 eV were 0.8 too high; formation energies were 0.5 eV off for Schottky and Frenkel pairs, nearly all in halides, and a like calculation of neutral oxygen vacancies was 0.8 eV off. All those tests but the oxygen vacancies' had VASP's energies for the supercells, and not our DFT code's. The cells weren't relaxed again in our DFT code, which would usually change the energies only slightly. A capture's relaxation and emission peak are more sensitive to that."}, "notes": ["Charges from +3 to −3 were calculated, in a supercell of 80 atoms whose images lie 9.9 Å apart. There, at one mean-value k-point, away from Γ, VASP relaxed 43 defect structures with PBEsol, and then, with r²SCAN, the best at each charge that the defect held. A relaxation stops, often at its first step in the second functional, once it is predicted to gain under 4 meV more in the first or 8 meV in the second, and that gain is counted. One that runs out of steps may have up to 50 meV left. The size correction (after Kumagai and Oba) uses a static permittivity of 16 to 20 by axis.", "The remaining notes are on the crystal's structure and ground state.", "The gap in r²SCAN is typically 20 to 30% too narrow, by our tests."], "caution": "Some of these results are doubtful; see the notes after them.", "structure": {"cell": {"a": 5.223, "b": 7.211, "c": 4.929}, "sites": [["Sc", "4c", 0.0695, 0.25, 0.4784], ["Al", "4a", 0, 0, 0], ["O", "4c", 0.4555, 0.25, 0.6208], ["O", "8d", 0.1947, 0.5617, 0.6915]], "relaxed_in": "r²SCAN", "starting_structure": "a measured one from the Crystallography Open Database"}, "values": {"host_band_gap_eV": 6.57, "stable_charges": [3, 2, 1, 0, -1, -2], "transition_levels": [{"charges": "+3/+2", "above_valence_band_eV": 0.57, "below_conduction_band_eV": 6.0}, {"charges": "+2/+1", "above_valence_band_eV": 0.82, "below_conduction_band_eV": 5.75}, {"charges": "+1/0", "above_valence_band_eV": 1.59, "below_conduction_band_eV": 4.98}, {"charges": "0/-1", "above_valence_band_eV": 4.31, "below_conduction_band_eV": 2.26}, {"charges": "-1/-2", "above_valence_band_eV": 5.93, "below_conduction_band_eV": 0.64}], "formation_energy_with_fermi_level_at_valence_band_top_eV": {"+3": -2.0, "+2": -1.43, "+1": -0.61, "0": 0.98, "-1": 5.3, "-2": 11.23}, "formation_energy_with_fermi_level_in_mid_gap_eV": 0.98, "growth_for_these_energies": {"favours_the_defect": "most", "chemical_potentials_from_elements_at_0_K_eV": {"Cr": -4.49, "Sc": -8.0}, "in_equilibrium_with": ["the phases into which the crystal would decompose, in its place", "solid Al₂O₃ from the Materials Project", "solid Sc₃CrO₆ from Alexandria"]}, "unpaired_electrons": {"+3": 0, "+2": 1, "+1": 2, "0": 3, "-1": 4, "-2": 5}, "capture_of_a_carrier": {"charge_before": -1, "captures": "hole", "zero_phonon_line_eV": 4.31, "relaxation_energy_eV": 1.28, "mean_phonon_energy_meV": 61, "huang_rhys_factor": 21.1, "classical_barrier_to_nonradiative_capture_eV": 1.78, "emission_peak_if_radiative_eV": 3.03, "emission_width_at_300_K_eV": 0.72}}, "ground_state": {"method": "r²SCAN", "program": "our DFT code", "energy_above_hull_meV_per_atom": 15, "magnetic_order": "none"}, "notes_on_the_results": {"notes": ["Aligned by the mean electrostatic potential, HSE06's valence-band top lies 0.77 eV below r²SCAN's, and its conduction-band bottom 0.59 eV above r²SCAN's, whose gap is 5.22 eV with the supercell's settings. Unless it is said below, a deep level stays put while those edges move, so its depth changes by that edge's shift.", "The formation energies and levels are from single points in our DFT code with r²SCAN, at the same k-point, on the structures that VASP relaxed: the perfect cell's and the defect's at charges of +3, +2, +1, 0, −1, −2 and −3. The elements' energies are our DFT code's too, as the chemical potentials are. The structures, the spins, the orbitals that decide which states count and the relaxation that follows a capture are VASP's. So are r²SCAN's own gap and band edges above, and the energy by which the perfect crystal traps a carrier, which therefore compares only roughly with the energies here.", "At a charge of +3, it has 6 O at 1.67 to 2.05 Å, where Sc had 6 O at 2.06 to 2.31 Å. At a charge of +2, with one unpaired electron and 77% of the atoms' spin on one Cr, it has 6 O at 1.83 to 2.03 Å, where Sc had 6 O at 2.06 to 2.31 Å. At a charge of +1, with two unpaired electrons and 89% of the atoms' spin on one Cr, it has 7 O at 1.97 to 2.32 Å, where Sc had 6 O at 2.06 to 2.31 Å. At a charge of 0, with three unpaired electrons and 97% of the atoms' spin on one Cr, it has 6 O at 1.95 to 2.23 Å, where Sc had 6 O at 2.06 to 2.31 Å (of which 1 O is now 2.83 Å away), and lies 0.4 Å off the site. At a charge of −1, with four unpaired electrons and 95% of the atoms' spin on one Cr, it has 6 O at 2.05 to 2.44 Å, where Sc had 7 O at 2.06 to 2.57 Å (of which 1 O is now 2.66 Å away).", "These energies put the crystal 15 meV per atom above its competing phases of other formulas, which is within the functional's error, so it is taken as level with them, which narrows the chemical potentials' range or fixes them.", "At a charge of −1 the defect can capture a hole from the valence-band top, which frees 4.31 eV. The atoms then move, by 2.2 amu^½ Å in mass-weighted distance, and give 1.28 eV to phonons, so the emission peaks at 3.03 eV. Of that relaxation, 0.41 eV is the correction for the cell's size, mostly for the ions' polarisation beyond it. The motion and its forces are only those within the cell. By the forces that set off that motion, the phonons' mean energy is 61 meV, and so the Huang–Rhys factor is 21. That makes the band 0.66 eV wide at half its height in the cold, and 0.72 eV at 300 K. The two states' parabolas cross 1.8 eV up, which is the classical barrier to capture without light. Any error in HSE06's gap passes into these energies. Stiff modes rule the phonons' mean energy, so the Huang–Rhys factor is a lower bound. This isn't the light of a transition within Cr's own d or f shells, which wasn't calculated. The hole is taken from its band's edge, though by this method it first traps itself in this crystal, by 0.43 eV, which would lower the zero-phonon line by as much. In our tests in GaN, this method's emission peaks were 0.15 to 0.9 eV too low.", "At a charge of +1 and −1 at least one starting structure didn't settle, or rearranged the whole cell, and is left out. Where Cr has a partly filled d or f shell, its levels are less sure, since r²SCAN misplaces such a shell.", "With the Fermi level at the valence-band top, the formation energy is 19.88 eV at a charge of −3. By these runs that charge is never stable, and in a larger cell the defect may not keep it.", "O₂ is taken as no richer than at 1000 K and 1 bar, and all else is at 0 K. With the Fermi level less than 0.71 eV above the valence-band top, or less than 1.28 eV below the conduction-band bottom, its energy is below zero, so it would form until it had pushed the Fermi level back.", "The level (+3/+2) lies inside r²SCAN's own valence band, and would leave the gap if it moved with that edge to HSE06's. By this method, the last hole at a charge of +3 is bound hardly more deeply, if at all, than one that traps itself in the perfect crystal, which gains 0.43 eV with its self-interaction avoided. So it may belong or pass to the host, and that charge may not be stable. By this method, the last electron at a charge of −2 is bound hardly more deeply, if at all, than one that traps itself in the perfect crystal, which gains 0.58 eV with its self-interaction avoided. So it may belong or pass to the host, and that charge may not be stable. Its structure at a charge of −2 isn't described here, and may differ by bonds that are broken or made. Only the nearest neighbours are listed, so longer bonds may be left out. HSE06 often makes so wide a gap too narrow, by a few tenths of an eV or, in the widest, by over 2 eV, so levels may lie further from one edge or both than is given, and one just inside the true gap may be missed. The edges' error also passes into the formation energies of charged states, and of those with a shallow or localised carrier."]}, "run_times": {"this_property": ["Our DFT code, r²SCAN single point, 9 runs: from 7 s (20 atoms, 72 k-points) to 44 s (80 atoms, 1 k-point, spin-polarised, charged cell) on 4 vCPUs, summing to 3.7 min.", "Our DFT code, HSE06 single point with band energies (20 atoms, 36 k-points, bands at 4 k-points): 47 s on 16 vCPUs (AMD EPYC).", "Our DFT code, r²SCAN single point with band energies (20 atoms, 96 k-points, bands at 4 k-points): 13 s on 4 vCPUs (AMD EPYC).", "Our DFT code, r²SCAN DFPT Γ-point phonons, permittivity and Born charges with their ground state (20 atoms, 72 k-points, further k-points of its own for the field's response): 28 s on 16 vCPUs (AMD EPYC).", "pydefect, finite-size charge corrections, 38 runs: 2 to 3 s each on 4 vCPUs, summing to 86 s.", "Its runs, timed or not, include those on the perfect crystal, and any on an element, but not those behind its hull of competing phases."]}}